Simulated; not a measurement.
{"formula": "SrCuO2I", "space_group": "Cmcm", "property": "relaxed structure and formation energy", "method": {"name": "r²SCAN", "program": "dft", "known_error": "On oxides and halides in our tests, it missed measured formation enthalpies by 0.07 eV per atom and volumes by 1% on average. Its competing phases and elements may have used any of our builds. Put on one zero, their energies agreed within 0.13 meV per atom in nine of ten, but about one magnetic run in fifty ended in another state."}, "notes": ["A learned potential took the relaxation's first steps, and DFT finished it. No distortion of lower symmetry was looked for, except any that an order of spins or orbitals brings, so the crystal may be unstable against one.", "The values with spin–orbit coupling rest on a further run, with no atom moved. All the others leave it out.", "The hull is built from a list of measured and predicted phases of these elements, in the same method. Most of those were relaxed by a learned potential and then loosely by DFT, which in a few left the potential's cell as it was.", "In our tests the cohesive energies of 22 transition metals missed by 0.4 eV per atom on average, and a compound carries its elements' errors in proportion.", "Our list of phases has no other structure of this formula, so none was compared.", "Its two gaps alone don't show whether spin–orbit coupling has inverted the bands."], "caution": "Some of these results are doubtful; see the notes after them.", "structure": {"cell": {"a": 5.699, "b": 13.849, "c": 5.382}, "sites": [["Sr", "4c", 0, 0.1082, 0.25], ["Cu", "4c", 0, 0.4935, 0.25], ["O", "8e", 0.2831, 0, 0], ["I", "4c", 0, 0.747, 0.25]], "relaxed_in": "r²SCAN", "before_relaxation": {"source": "a guess, made by putting other elements into another crystal's structure, and relaxing or resizing it with learned potentials", "space_group": "Cmcm", "cell": {"a": 5.669, "b": 14.005, "c": 5.382}, "sites": [["Sr", "4c", 0, 0.106, 0.25], ["Cu", "4c", 0, 0.4929, 0.25], ["O", "8e", 0.281, 0, 0], ["I", "4c", 0, 0.7466, 0.25]]}}, "values": {"formation_energy_eV_per_atom": -1.633, "energy_above_hull_meV_per_atom": 1, "cohesive_energy_eV_per_atom": 4.16, "band_gap_eV": 0.12, "gap_is_direct": true, "least_direct_gap_eV": 0.12, "density_g_per_cm3": 4.85, "volume_Å3_per_atom": 21.24, "magnetic_order": "none", "formation_energy_with_spin_orbit_eV_per_atom": -1.628, "band_gap_with_spin_orbit_eV": 0.08, "least_direct_gap_with_spin_orbit_eV": 0.13, "dimensions_of_bonding": 3, "is_polar": false, "nearest_neighbours_Å": {"Cu–O": 1.83, "Sr–O": 2.58, "Sr–I": 3.36}, "neighbours": {"Sr": "4 O at 2.58 Å, 2 Cu at 3.26 Å and 4 I (2 at 3.36 and 2 at 3.44 Å) [SrO₄I₄ square antiprism]", "Cu": "4 O at 1.83 Å, 2 Cu at 2.70 Å, 2 Sr at 3.26 Å and 1 I at 3.51 Å [CuO₄ square, angles 85 to 95°]", "O": "2 Cu at 1.83 Å (95° apart) and 2 Sr at 2.58 Å", "I": "4 Sr (2 at 3.36 and 2 at 3.44 Å) and 1 Cu at 3.51 Å"}, "lowest_mixture_of_other_formulas": [{"formula": "Sr2CuO2I2", "space_group": "I4/mmm", "share_of_atoms": 0.35, "formation_energy_eV_per_atom": -1.969, "structure_is_from": "the Materials Project"}, {"formula": "CuO", "space_group": "C2/c", "share_of_atoms": 0.3, "formation_energy_eV_per_atom": -0.771, "structure_is_from": "the Materials Project"}, {"formula": "Sr5I2O12", "space_group": "Pnma", "share_of_atoms": 0.237, "formation_energy_eV_per_atom": -2.079, "structure_is_by_analogy": true}, {"formula": "SrI2", "space_group": "Pnma", "share_of_atoms": 0.113, "formation_energy_eV_per_atom": -1.956, "structure_is_from": "the Materials Project"}], "energy_above_that_mixture_meV_per_atom": 1}, "notes_on_the_results": {"notes": ["With a gap as narrow as this crystal's, r²SCAN can put the wrong valley lowest, as it does in Ge.", "Through its 4 O and 4 I, Sr shares faces with 2 Cu, edges with 6 Sr, and corners with 4 Sr and 6 Cu. Through its 4 O and 1 I, Cu shares faces with 2 Sr, edges with 2 Cu, and corners with 6 Sr.", "The formation energy is relative to fcc Sr (ferromagnetic in r²SCAN, unlike the real metal; the moments lower that metal by about 8 meV per Sr atom), fcc Cu, O₂ molecules and solid I₂.", "The relaxed crystal is itself among the listed phases, one built by analogy with a form of SrMnO₂I.", "No lower state came from starting with parallel or opposed spins.", "The band gap is direct, at a point near k = (0.45, 0.05, 0.45). The valence bands are as high at the zone-boundary point k = (0.5, 0.5, 0.5), to within 0.01 eV. Here k is in the reciprocal axes of the conventional cell.", "In r²SCAN, a gap as narrow as this crystal's is often half the real one, or less."]}, "run_times": {"relaxation_and_ground_state": ["The learned potential PET-MAD, first guess at the structure, which DFT may not use (10 atoms): 13 s on 4 vCPUs (AMD EPYC).", "r²SCAN single point, 7 runs (10 atoms): from 10 s (75 k-points, light settings) to 32 s (256 k-points) on 4 vCPUs (Intel Xeon), summing to 2.4 min.", "r²SCAN relaxation (10 atoms, 90 k-points, 5 steps): 26 s on 4 vCPUs (Intel Xeon).", "r²SCAN single point with band energies (10 atoms, 120 k-points, bands at 120 k-points): 11 s on 16 vCPUs (Intel Xeon).", "r²SCAN single point with band energies, 4 runs (10 atoms, 120 k-points): from 20 s (bands at 16 k-points) to 25 s (bands at 50 k-points) on 4 vCPUs (Intel Xeon), summing to 87 s.", "r²SCAN+SOC single point with band energies, 2 runs (10 atoms, 75 k-points): 8 s (bands at 14 k-points) and 18 s (with a search for the band edges over many further k-points) on 16 vCPUs.", "Together these used 28 vCPU-minutes."]}}